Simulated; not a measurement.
{"formula": "Cs2Pb2I5Br", "space_group": "Amm2", "property": "Bader charges", "method": {"name": "r²SCAN+rVV10, with Bader's analysis of the density", "program": "our DFT code", "known_error": "In our tests on over 100 crystals, our DFT code's and VASP's mean charges of an element differed by 0.01 e in the median, and by about 0.3 e at most, in perchlorates, where our DFT code's match a calculation with all the electrons."}, "notes": ["A Bader charge is not an oxidation state: in a salt it's usually smaller, and in an alloy it also counts how the atoms share the space.", "Our own script averages the atoms' charges, and gives any maximum of the density on a bond between two like atoms of a non-metal or metalloid to those atoms.", "The values leave out spin–orbit coupling.", "The remaining notes are on the crystal's structure and ground state.", "Without spin–orbit coupling, the gap in r²SCAN+rVV10 of a compound of Pb, Bi or Po can be far wider than the real one, as it is in PbTe and Bi₂Te₃.", "With spin–orbit coupling a gap in r²SCAN+rVV10 is usually too narrow, so it needn't be nearer the real one than the gap without."], "caution": "The crystal's structure or ground state is in some doubt; see the notes after the results.", "structure": {"cell": {"a": 6.369, "b": 11.766, "c": 12.271}, "sites": [["Cs", "2a", 0, 0, 0], ["Cs", "2a", 0, 0, 0.4559], ["Pb", "4e", 0.5, 0.2355, 0.6998], ["I", "2b", 0.5, 0, 0.2601], ["I", "4d", 0, 0.2311, 0.7097], ["I", "4e", 0.5, 0.1841, 0.9532], ["Br", "2b", 0.5, 0, 0.6136]], "relaxed_in": "r²SCAN+rVV10", "starting_structure": "a calculated one, made by putting other elements into a structure from the Materials Project or the Crystallography Open Database and relaxing it with the learned potential PET-OMat"}, "values": {"mean_charges_e": {"Cs": 0.85, "Pb": 1.05, "I": -0.63, "Br": -0.67}, "mean_basin_volumes_Å3": {"Cs": 43.2, "Pb": 25.9, "I": 54.4, "Br": 42.0}}, "ground_state": {"method": "r²SCAN+rVV10", "program": "our DFT code", "energy_above_hull_meV_per_atom": 32, "magnetic_order": "none"}, "notes_on_the_results": {"notes": ["The remaining notes are on the crystal's structure and ground state.", "The crystal's relaxation moved far from the starting structure."]}, "run_times": {"this_property": ["Our DFT code, r²SCAN+rVV10 single point with Bader charges (10 atoms, 90 k-points): 59 s on 4 vCPUs (Intel Xeon)."]}}